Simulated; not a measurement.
{"formula": "CuZnRuO4", "space_group": "Imma", "property": "magnetocrystalline anisotropy and orbital moments", "method": {"name": "r²SCAN with spin–orbit coupling, in the projected form, by second variation, and then self-consistently, without the spins' canting", "program": "dft", "known_error": "Our tests hardly cover such a crystal, and so don't give its error. r²SCAN has no unique form for spins that can tilt. On 60 random magnets with small cells, in the DFT code but with older PAW data and coarser k-meshes, the spin–orbit part in its multicollinear form, which we trust less, differed from the projected form's by a median of 21%, and had the other sign for 6."}, "notes": ["These values belong to the calculated collinear order, which may well not be the real one, and another order would have others.", "In the calculated order, spins are opposed in all of the Cu–Cu pairs at 2.89 Å and in none of the Ru–Ru pairs at 2.92 Å. The real crystal's pattern can be another.", "The anisotropy field is 2K/M, the magnetic hardness is √(K/μ₀M²), and the bound on the energy product is for a coercivity as large as that field.", "With 4d and 5d ions we have set three insulators against measurements, whose sizes are uncertain by a factor of two or three. For SrRu₂O₆ and NaOsO₃ r²SCAN gave the measured easy axis, but a smaller size, by up to about five times, or fifteen with canting left out. For (NH₄)₂ReF₆, with rubidium standing in for its ammonium, it gave about twice the size that a powder's susceptibility suggests, and the other sign.", "The anisotropy is for 0 K, and includes the dipolar energy. We haven't tested the orbital moments against measurements.", "An element's sites are numbered as they come in the structure.", "The remaining notes are on the crystal's structure and ground state.", "r²SCAN+U can choose the wrong magnetic order, or give one to a crystal that really has none.", "Where Cu is beyond divalent, the gap and the moments can be false: r²SCAN with a U gave both to LaCuO₃, whose films are paramagnetic metals (Wang et al., arXiv:2504.07369, 2025)."], "caution": "The crystal's structure or ground state is in some doubt; see the notes after the results.", "values": {"anisotropy_constant_MJ_per_m3": 1.5, "anisotropy_energy_meV_per_magnetic_atom": 0.36, "easy_axis": "[0.52 0 1]", "hard_axis": "[1 0 −0.21]", "direction_is_clear_of_the_known_error": null, "anisotropy_field_T": 12, "magnetic_hardness_parameter": 4.52, "bound_on_the_energy_product_kJ_per_m3": 18, "spin_magnetisation_T": 0.3, "orbital_moments_μB": {"spins along [0.52 0 1]": {"Cu": 0.07, "Ru": 0.037, "O1": 0.002, "O2": 0.008}, "spins along b": {"Cu": 0.025, "Ru": 0.03, "O1": 0.004, "O2": 0.008}}}, "structure": {"cell": {"a": 5.77, "b": 5.831, "c": 9.111}, "sites": [["Cu", "4c", 0.25, 0.25, 0.25], ["Zn", "4e", 0, 0.25, 0.6539], ["Ru", "4a", 0, 0, 0], ["O", "8h", 0, 0.0251, 0.2203], ["O", "8i", 0.2354, 0.25, 0.9819]], "relaxed_in": "r²SCAN+U (U = 3 eV on Cu)", "starting_structure": "a calculated one from the Alexandria database"}, "ground_state": {"method": "r²SCAN+U", "program": "dft", "energy_above_hull_meV_per_atom": 43, "magnetic_order": "ferrimagnetic"}, "notes_on_the_results": {"notes": ["These values may be far off, even in sign, since it is an insulator whose Cu has 5 of one spin's d orbitals, and 4 of the other's, over 80% full. If its 4d or 5d ion has four d electrons, as its orbitals' occupations suggest, spin–orbit coupling may really cancel the moment.", "Spin–orbit coupling is added to the collinear state by second variation, and then self-consistently. In r²SCAN the spin moments within atomic spheres are Cu 0.64 and −0.58; Ru 1.17; O1 0.05; O2 0.14 μB. This calculation leaves out the U, so its moments and gap differ from the ground state's. The magnetic atoms are taken to be those of Cu and Ru. Without spin–orbit coupling, and on a rough k-mesh, the gap is about 0.2 eV. With the coupling, the narrowest in the self-consistent runs is 0.12 eV.", "The easiest direction comes out as [0.52 0 1]. Spins along b cost 0.359 meV per magnetic atom more, and along [1 0 −0.21], the hardest, 0.642. The barrier between the first two is K = 1.50 MJ/m³, to within about 0.07 from the k-points and their smearing. The order has less symmetry than the crystal, and these directions are for one of its domains.", "In meV per magnetic atom, the energy along b less that along [0.52 0 1] is made of +0.370 from spin–orbit coupling in second variation, −0.003 from making it self-consistent and −0.007 from the dipolar fields between the atoms (without a sample's shape). Half the change in each element's spin–orbit energy is Cu −0.034, Zn −0.010, Ru +0.452, O +0.010. That splits what two elements cause together equally between them, and would add up to the first part if second order were exact.", "Orbital moments are means over a site's atoms, projected on orthogonalised (Löwdin) atomic orbitals, in second variation, and positive where parallel to the atom's spin.", "The dipolar part is summed over the spin density of the run without spin–orbit coupling. It leaves out each atom's field on itself, taking an atom to be all the points that lie nearest to it.", "In its projected form, r²SCAN sees the spin density only along the direction that is being tested, so a tilt of the spins away from that direction has no exchange field. Symmetry lets the spins cant when they lie along some of these directions. The projected form leaves out the energy of that canting, which can exceed the whole anisotropy, and reverse its sign. Second variation in the multicollinear form, which includes canting but can also give an ion a false anisotropy, above all one of spin ½, would make the whole energy along b less that along [0.52 0 1] −0.338 meV per magnetic atom, in place of +0.359, and b the easiest direction.", "The finest k-mesh has 1,000 points, with a smearing of 0.05 eV. The directions are compared by their free energies at that smearing. The PAW data and the cutoff, of 594 eV, are the defaults of the DFT code.", "The remaining notes are on the crystal's structure and ground state.", "In its magnetic order, a distortion strains the crystal by up to 0.3% and shifts atoms by up to 0.03 Å, which is averaged out in the structure that is given.", "The crystal has moments on Ru, which has no U, and in our tests on such compounds so narrow a gap in r²SCAN+U was typically a seventh of HSE06's.", "The ground state leaves out spin–orbit coupling, which is strong on Ru, and can change or remove the moments, and with them the order and any gap."]}, "run_times": {"this_property": ["r²SCAN single point (14 atoms, 5×5×5 k-mesh, spin-polarised): 10 s on 16 vCPUs (Intel Xeon).", "NumPy and SciPy, dipolar sum over the spin density: 4 s on 16 vCPUs (Intel Xeon).", "r²SCAN single point with force-theorem magnetic anisotropy, continued from the converged state (14 atoms, 5×5×5 k-mesh, 10×10×10 k-mesh for the non-self-consistent bands, spin-polarised): 77 s on 16 vCPUs (Intel Xeon).", "r²SCAN+SOC single point, 4 runs (14 atoms, 10×10×10 k-mesh, non-collinear): 2.4 to 2.9 min each on 16 vCPUs (Intel Xeon), summing to 10 min.", "r²SCAN single point with force-theorem magnetic anisotropy (14 atoms, 5×5×5 k-mesh, 10×10×10 k-mesh for the non-self-consistent bands, spin-polarised): 91 s on 16 vCPUs (Intel Xeon).", "Together these used 3.5 vCPU-hours."]}}